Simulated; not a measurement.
{"formula": "Sc3Pd2Zn", "space_group": "P4/mmm", "property": "Bader charges", "method": {"name": "r²SCAN, with Bader's analysis of the density", "program": "our DFT code", "known_error": "In our tests on over 100 crystals, our DFT code's and VASP's mean charges of an element differed by 0.01 e in the median, and by about 0.3 e at most, in perchlorates, where our DFT code's match a calculation with all the electrons."}, "notes": ["Sites are numbered by element in the order of the structure's list, and are given only where an element's atoms differ by 0.05 e or more.", "A Bader charge is not an oxidation state: in a salt it's usually smaller, and in an alloy it also counts how the atoms share the space.", "Our own script averages the atoms' charges, and gives any maximum of the density on a bond between two like atoms of a non-metal or metalloid to those atoms.", "Electrons between the atoms, as in an electride, count as an atom's unless the density has a maximum there."], "values": {"mean_charges_e": {"Sc": 1.55, "Pd": -1.68, "Zn": -1.3}, "charges_of_unlike_sites_e": {"Sc1": 1.6, "Sc2": 1.53}, "mean_basin_volumes_Å3": {"Sc": 11.3, "Pd": 25.4, "Zn": 23.4}}, "structure": {"cell": {"a": 3.321, "c": 9.809}, "sites": [["Sc", "1a", 0, 0, 0], ["Sc", "2g", 0, 0, 0.3301], ["Pd", "2h", 0.5, 0.5, 0.1655], ["Zn", "1d", 0.5, 0.5, 0.5]], "relaxed_in": "r²SCAN", "starting_structure": "a calculated one from the Open Quantum Materials Database"}, "ground_state": {"method": "r²SCAN", "program": "our DFT code", "energy_above_hull_meV_per_atom": 0, "magnetic_order": "none"}, "run_times": {"this_property": ["Our DFT code, r²SCAN single point with Bader charges (6 atoms, 864 k-points): 16 s on 4 vCPUs (AMD EPYC)."]}}